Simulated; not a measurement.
{"formula": "Mg12Zn6Ga", "space_group": "R-3", "property": "plasma frequency and Fermi velocity", "method": {"name": "r²SCAN", "program": "The DFT code and BoltzTraP2 26.3.1", "known_error": "In our tests on 28 metals, its plasma frequencies missed the measured ones by 13% in the median and were mostly too high, most of all in the magnets Fe and FeSn, at 1.7 and 2.6 times the measured."}, "notes": ["BoltzTraP2 interpolated the bands from 16299 irreducible k-points. The sums over the Fermi surface are at 300 K, without spin–orbit coupling. The plasma frequency is Drude's, unscreened. All electrons are taken to have one mean free path λ, which isn't calculated. Correlations that make electrons heavier are left out."], "structure": {"cell": {"a": 12.956, "c": 7.36}, "sites": [["Mg", "18f", 0.0071, 0.1383, 0.665], ["Mg", "18f", 0.0657, 0.5626, 0.6715], ["Zn", "18f", 0.0322, 0.2804, 0.3307], ["Ga", "3a", 0, 0, 0]], "relaxed_in": "r²SCAN", "starting_structure": "a calculated one from the Alexandria database"}, "values": {"plasma_frequency_eV": 5.83, "rms_fermi_velocity_1e5_m_per_s": 8.7, "resistivity_times_mean_free_path_1e-16_ohm_m2": 13.4, "lowest_plasma_frequency_eV": 5.73, "highest_plasma_frequency_eV": 6.01, "resistivity_times_mean_free_path_along_best_axis_1e-16_ohm_m2": 12.5, "resistivity_times_mean_free_path_along_worst_axis_1e-16_ohm_m2": 13.8}, "ground_state": {"method": "r²SCAN", "program": "dft", "energy_above_hull_meV_per_atom": 85, "magnetic_order": "none"}, "notes_on_the_results": {"notes": ["The plasma frequency is 5.73 eV in the ab plane and 6.01 along c, with a root mean square of 5.83. On their own k-mesh, these sums have 0.32 states per eV and atom at the Fermi level.", "The resistivity times λ is 13.8 × 10⁻¹⁶ Ω m² in the ab plane and 12.5 along c, with a harmonic mean of 13.4."]}, "run_times": {"this_property": ["r²SCAN single point with band energies, 25 runs (19 atoms, 135 k-points): from 13 s (bands at 298 k-points) to 3.2 min (bands at 1,811 k-points) on 16 vCPUs, summing to 33 min.", "BoltzTraP2, band interpolation and Boltzmann transport, 5 runs (19 atoms, 9 bands): from 8 s (44 irreducible k-points) to 42 s (2,271 irreducible k-points) on 4 vCPUs, summing to 94 s.", "BoltzTraP2, band interpolation and Boltzmann transport, 2 runs (19 atoms, 9 bands): 2.4 min (7,130 irreducible k-points) and 14 min (16,299 irreducible k-points) on 32 vCPUs.", "Together these used 17 vCPU-hours."]}}